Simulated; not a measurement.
{"formula": "Be2C", "space_group": "Fm-3m", "property": "surface energy and band edges", "of": {"face": "(1 1 1)", "termination": "Be, with C at 0.62 Å beneath it as cut"}, "method": {"name": "r²SCAN on a slab, with HSE06 for the band edges that are marked so", "program": "dft", "known_error": "In our tests on ten faces, ionisation energies were on average 0.4 eV off in HSE06 and 0.8 in r²SCAN, and up to 1.1 and 1.7 too low (MgO), and seven faces' affinities 0.3 and 0.4 eV off on average, and up to 0.9 and 1.2; the surface energy is untested."}, "notes": ["The cut breaks 24.7 Be–C (1.87 Å) bonds per nm², for the two new faces together.", "The slab is bare and stoichiometric. A learned potential (PET-OMat) chose its cut and starting positions, from which r²SCAN relaxed it, with its middle held. A reconstruction may have been missed.", "The remaining notes are on the crystal's structure and ground state.", "The gap in r²SCAN is typically 20 to 30% too narrow, by our tests."], "structure": {"cell": {"a": 4.321}, "sites": [["Be", "8c", 0.25, 0.25, 0.25], ["C", "4a", 0, 0, 0]], "relaxed_in": "r²SCAN", "starting_structure": "a measured one from the Crystallography Open Database", "slab": {"atoms": 27, "thickness_A": 22.5, "surface_cell": {"a": 3.06, "b": 3.06, "gamma": 120.0}}}, "values": {"surface_energy_J_per_m2": 1.52, "ionisation_energy_eV": 3.4, "electron_affinity_eV": 1.87, "ionisation_energy_hse06_eV": 3.68, "electron_affinity_hse06_eV": 1.77, "gap_at_face_eV": 1.53, "tensile_surface_stress_averaged_over_directions_N_per_m": 3.2, "outer_atoms_move_out_from_slab_middle_A": {"Be": -0.12}}, "ground_state": {"method": "r²SCAN", "program": "dft", "energy_above_hull_meV_per_atom": 0, "magnetic_order": "none"}, "run_times": {"this_property": ["The learned potential PET-OMat, first guess at the structure, which DFT may not use (3 atoms): 12 s on 4 vCPUs (AMD EPYC).", "The learned potential PET-OMat, screening and relaxations of candidate slabs, 3 runs (at most 128 atoms): from 35 s (1 face) to 64 s (7 faces) on 16 vCPUs (AMD EPYC), summing to 2.4 min.", "r²SCAN relaxation in a fixed cell (18 atoms, 36 k-points, cell with vacuum, 5 steps): 9 s on 4 vCPUs (Intel Xeon 6975P-C).", "r²SCAN relaxation in a fixed cell, 7 runs (cell with vacuum): from 6 s (27 atoms, 36 k-points, 2 steps) to 18 s (84 atoms, 12 k-points, 3 steps) on 16 vCPUs (AMD EPYC), summing to 78 s.", "r²SCAN single point, 13 runs: from 3 s (18 atoms, 49 k-points, cell with vacuum) to 19 s (60 atoms, 8 k-points, cell with vacuum) on 4 vCPUs, summing to 2.0 min.", "r²SCAN single point, 3 runs (21 k-points, cell with vacuum): from 11 s (51 atoms) to 12 s (84 atoms) on 16 vCPUs (AMD EPYC), summing to 35 s.", "r²SCAN single point with band energies, 3 runs: from 3 s (3 atoms, 432 k-points, bands at 1 k-point) to 12 s (27 atoms, 49 k-points, bands at 19 k-points, cell with vacuum) on 4 vCPUs (AMD EPYC), summing to 19 s.", "r²SCAN single point with band energies, 3 runs (cell with vacuum): from 17 s (42 atoms, 35 k-points, bands at 44 k-points) to 36 s (84 atoms, 21 k-points, bands at 28 k-points) on 16 vCPUs (AMD EPYC), summing to 73 s.", "HSE06 single point with band energies (3 atoms, 432 k-points, bands at 1 k-point): 5 s on 16 vCPUs (AMD EPYC).", "HSE06 single point, 4 runs (cell with vacuum): from 7 s (18 atoms, 16 k-points) to 28 s (60 atoms, 8 k-points) on 16 vCPUs (AMD EPYC), summing to 63 s.", "Together these used 2.0 vCPU-hours.", "These runs were for 4 cuts of its faces together."]}}